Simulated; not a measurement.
{"formula": "CaPbBi2O6", "space_group": "R3", "property": "relaxed structure and formation energy", "method": {"name": "r²SCAN", "program": "dft", "known_error": "On oxides and halides in our tests, it missed measured formation enthalpies by 0.07 eV per atom and volumes by 1% on average. Its competing phases and elements may have used any of our builds. Put on one zero, their energies agreed within 0.13 meV per atom in nine of ten, but about one magnetic run in fifty ended in another state."}, "notes": ["A learned potential took the relaxation's first steps, and DFT finished it. No distortion of lower symmetry was looked for, except any that an order of spins or orbitals brings, so the crystal may be unstable against one.", "The values with spin–orbit coupling rest on a further run, with no atom moved. All the others leave it out. In our tests on four compounds of Pb, formation energies lay 0.12 eV per atom below measured enthalpies on average without the coupling, and 0.03 below with it.", "The hull is built from a list of measured and predicted phases of these elements, in the same method. Most of those were relaxed by a learned potential and then loosely by DFT, which in a few left the potential's cell as it was.", "Without spin–orbit coupling, which lowers free atoms of Tl, Pb, Bi and Po, the cohesive energy is too high.", "A label such as Bi1 counts that element's sites, in the structure's order.", "The formation energy is relative to fcc Ca, fcc Pb, rhombohedral Bi and O₂ molecules.", "Our list of phases has no other structure of this formula, so none was compared.", "The gap in r²SCAN is typically 20 to 30% too narrow, by our tests.", "With spin–orbit coupling a gap in r²SCAN is usually too narrow, so it needn't be nearer the real one than the gap without."], "values": {"formation_energy_eV_per_atom": -1.595, "energy_above_hull_meV_per_atom": 29, "cohesive_energy_eV_per_atom": 4.25, "band_gap_eV": 2.6, "gap_is_direct": false, "least_direct_gap_eV": 2.68, "density_g_per_cm3": 8.12, "volume_Å3_per_atom": 15.57, "magnetic_order": "none", "formation_energy_with_spin_orbit_eV_per_atom": -1.48, "band_gap_with_spin_orbit_eV": 2.47, "least_direct_gap_with_spin_orbit_eV": 2.55, "dimensions_of_bonding": 3, "is_polar": true, "nearest_neighbours_Å": {"Pb–O": 2.14, "Bi–O": 2.23, "Ca–O": 2.29}, "neighbours": {"Ca": "6 O (3 at 2.29 and 3 at 2.40 Å) [CaO₆ octahedron, angles 75 to 108°]", "Pb": "6 O (3 at 2.14 and 3 at 2.26 Å) [PbO₆ octahedron, angles 75 to 105°]", "Bi1": "6 O (3 at 2.23 and 3 at 2.62 Å)", "Bi2": "6 O (3 at 2.30 and 3 at 2.50 Å)", "O1": "2 Bi at 2.23 and 2.50 Å, 1 Pb at 2.26 Å and 1 Ca at 2.29 Å", "O2": "1 Pb at 2.14 Å, 2 Bi at 2.30 and 2.62 Å and 1 Ca at 2.40 Å"}, "shortest_distances_of_other_pairs_Å": {"Pb–Bi": 3.15, "Ca–Bi": 3.27}, "lowest_mixture_of_other_formulas": [{"formula": "Bi2O3", "space_group": "P2_1/c", "share_of_atoms": 0.5, "formation_energy_eV_per_atom": -1.284, "structure_is_from": "the Materials Project"}, {"formula": "CaPbO3", "space_group": "R-3", "share_of_atoms": 0.5, "formation_energy_eV_per_atom": -1.964, "structure_is_from": "OQMD"}], "energy_above_that_mixture_meV_per_atom": 29}, "structure": {"cell": {"a": 5.996, "c": 14.999}, "sites": [["Ca", "3a", 0, 0, 0], ["Pb", "3a", 0, 0, 0.4949], ["Bi", "3a", 0, 0, 0.2846], ["Bi", "3a", 0, 0, 0.7817], ["O", "9b", 0.0804, 0.6915, 0.0549], ["O", "9b", 0.0845, 0.3615, 0.5524]], "relaxed_in": "r²SCAN", "before_relaxation": {"source": "a calculated one from the Alexandria database", "space_group": "R3", "cell": {"a": 6.016, "c": 15.342}, "sites": [["Ca", "3a", 0, 0, 0], ["Pb", "3a", 0, 0, 0.4948], ["Bi", "3a", 0, 0, 0.285], ["Bi", "3a", 0, 0, 0.7828], ["O", "9b", 0.0703, 0.6839, 0.0567], ["O", "9b", 0.0708, 0.3595, 0.5542]]}}, "notes_on_the_results": {"notes": ["Through its 6 O, Ca shares a face with 1 Bi, edges with 3 Bi, and corners with 6 Pb and 3 Bi. Through its 6 O, Pb shares a face with 1 Bi, edges with 3 Bi, and corners with 6 Ca and 3 Bi. Through its 6 O, Bi1 shares a face with 1 Pb, edges with 3 Ca, and corners with 3 Pb and 6 Bi (Bi–O–Bi 122 to 128°). Through its 6 O, Bi2 shares a face with 1 Ca, edges with 3 Pb, and corners with 3 Ca and 6 Bi (Bi–O–Bi 122 to 128°).", "No moments survive from a start with parallel spins.", "The band gap is indirect, from a point near k = (0, 0, 0.91) to the zone-boundary point k = (0, 0.5, 1). The least direct gap lies at a point near k = (0.19, −0.14, 0.62). Here k is in the reciprocal axes of the conventional cell."]}, "run_times": {"relaxation_and_ground_state": ["The learned potential PET-MAD, first guess at the structure, which DFT may not use (10 atoms): 14 s on 4 vCPUs (Intel Xeon).", "r²SCAN single point, 3 runs (10 atoms): from 4 s (50 k-points) to 15 s (4×4×4 k-mesh, spin-polarised) on 4 vCPUs, summing to 30 s.", "r²SCAN relaxation (10 atoms, 4×4×4 k-mesh, 7 steps): 10 s on 4 vCPUs (AMD EPYC).", "r²SCAN single point with band energies, 2 runs (10 atoms, 4×4×4 k-mesh): 9 s (bands at 81 k-points) and 14 s (bands at 44 k-points) on 4 vCPUs.", "r²SCAN+SOC single point with band energies, 2 runs (10 atoms, 50 k-points): 6 s (bands at 12 k-points) and 9 s (with a search for the band edges over many further k-points) on 16 vCPUs (AMD EPYC).", "Together these used 9.1 vCPU-minutes."]}}